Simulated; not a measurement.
{"formula": "Fr2KBiF6", "space_group": "Fm-3m", "property": "band gap under pressure", "method": {"name": "r²SCAN, from cells of slightly less and more volume with the shape and atoms relaxed, at 0 K", "program": "dft", "known_error": "In our tests of r²SCAN on nine mostly stiff crystals without moments, the gap's dE/d ln V was on average 1.0 eV from the measured one and its dE/dP 7 meV per GPa, though a soft crystal's error per GPa can be many times that."}, "notes": ["The slopes leave out spin–orbit coupling, which can change them.", "The remaining notes are on the crystal's structure and ground state.", "Nearly all the compounds of Fr from which the hull is built are copies of like elements' compounds, so a missing competing phase is likelier than usual.", "Without spin–orbit coupling, the gap in r²SCAN of a compound of Pb, Bi or Po can be far wider than the real one, as it is in PbTe and Bi₂Te₃.", "With spin–orbit coupling a gap in r²SCAN is usually too narrow, so it needn't be nearer the real one than the gap without."], "caution": "Some of these results are doubtful; see the notes after them.", "values": {"gap_slope_with_pressure_meV_per_GPa": 14.4, "gap_slope_with_log_volume_eV": -0.47, "least_direct_gap_slope_with_log_volume_eV": -0.96, "hydrostatic_bulk_modulus_GPa": 32.3}, "structure": {"cell": {"a": 9.65}, "sites": [["Fr", "8c", 0.25, 0.25, 0.25], ["K", "4a", 0, 0, 0], ["Bi", "4b", 0.5, 0.5, 0.5], ["F", "24e", 0.2657, 0, 0]], "relaxed_in": "r²SCAN", "starting_structure": "a guess, made by putting other elements into another crystal's structure, with its cell estimated from like compounds, by learned potentials and a fit to DFT's volumes"}, "ground_state": {"method": "r²SCAN", "program": "dft", "energy_above_hull_meV_per_atom": 0, "band_gap_eV": 5.38, "band_gap_with_spin_orbit_eV": 4.48, "magnetic_order": "none"}, "notes_on_the_results": {"notes": ["With 2% less and more volume (steps of 0.02 in ln V), and the shape and atoms relaxed, the pressure changes by +0.69 and −0.61 GPa, which is a bulk modulus of 32.3 GPa.", "The r²SCAN gap changes by +7 meV when squeezed and by −11 meV when stretched, so dE/d ln V is −0.47 eV and dE/dP is 14.4 meV per GPa.", "The least direct gap changes by +18 meV when squeezed and by −21 meV when stretched, so its dE/d ln V is −0.96 eV and its dE/dP is 29.6 meV per GPa.", "A slope of under 1 eV in the volume is within the method's error, so even its sign is unsure."]}, "run_times": {"this_property": ["r²SCAN relaxation in a fixed cell, 3 runs (10 atoms, 6×6×6 k-mesh): from 22 s (1 step) to 42 s (3 steps) on 4 vCPUs (Intel Xeon), summing to 98 s.", "r²SCAN single point with band energies, 3 runs (10 atoms, 4×4×4 k-mesh, bands at 25 k-points): 14 to 16 s each on 4 vCPUs (Intel Xeon), summing to 44 s.", "Together these used 9.5 vCPU-minutes."]}}